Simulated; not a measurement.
{"formula": "Zr2Te3", "space_group": "C2/c", "property": "electric field gradients and quadrupole couplings", "method": {"name": "r²SCAN+rVV10", "program": "dft", "known_error": "In our tests on 74 crystals, 83 quadrupole couplings of various elements lay typically 10% from the measured ones, and within 25% four times in five, though small ones can be far off."}, "notes": ["The gradients are for atoms at rest. Vzz is the tensor's principal value of largest size. A coupling is the size of eQVzz/h, for the isotope's tabulated quadrupole moment Q (Stone, IAEA, INDC(NDS)-0833, 2021). A site's number counts its element's sites in the structure's order.", "Spin–orbit coupling is left out, which can move the gradients at and beside Te. In our tests it moved some heavy elements' by next to nothing, and Bi's in Bi₂Se₃ by over half."], "caution": "Some of these results are doubtful; see the notes after them.", "structure": {"cell": {"a": 7.106, "b": 12.104, "c": 6.919, "beta": 109.17}, "sites": [["Zr", "4e", 0, 0.2411, 0.25], ["Zr", "4e", 0, 0.9216, 0.25], ["Te", "4c", 0.25, 0.25, 0], ["Te", "8f", 0.2283, 0.4222, 0.4986]], "relaxed_in": "r²SCAN+rVV10", "starting_structure": "a calculated one from the Alexandria database"}, "values": {"sites": {"Zr1": {"Vzz_1e21_V_per_m2": -1.63, "asymmetry": 0.86, "Vzz_axis": "along b", "isotope": "91Zr", "quadrupole_coupling_size_MHz": 6.94, "highest_NQR_line_MHz": 1.88}, "Zr2": {"Vzz_1e21_V_per_m2": -2.65, "asymmetry": 0.44, "Vzz_axis": "along a", "isotope": "91Zr", "quadrupole_coupling_size_MHz": 11.3, "highest_NQR_line_MHz": 3.27}, "Te1": {"Vzz_1e21_V_per_m2": -12.4, "asymmetry": 0.36}, "Te2": {"Vzz_1e21_V_per_m2": 2.41, "asymmetry": 0.81}}}, "ground_state": {"method": "r²SCAN+rVV10", "program": "dft", "energy_above_hull_meV_per_atom": 91, "magnetic_order": "none"}, "notes_on_the_results": {"notes": ["At Te1 and Te2, a coarser mesh of k-points may change the gradient by up to a quarter, or by 0.04 × 10²¹ V/m² where it is small.", "Where the asymmetry is near 1, Vzz's sign and axis say little.", "The remaining notes are on the crystal's structure and ground state.", "Another structure of this formula, one from the Materials Project in space group R-3, lies 89 meV per atom below the crystal."]}, "run_times": {"this_property": ["r²SCAN+rVV10 single point with electric field gradients, 2 runs (10 atoms): 31 s (9×9×9 k-mesh) and 60 s (1,470 k-points) on 16 vCPUs (Intel Xeon)."]}}